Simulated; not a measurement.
{"formula": "BaAg2ZnIn", "space_group": "Imm2", "property": "relaxed structure and formation energy", "method": {"name": "r²SCAN", "program": "dft", "known_error": "On alloys and other crystals with few anions or none in our tests, it missed measured formation enthalpies by 0.05 eV per atom and volumes by 1.5% on average. Its competing phases and elements may have used any of our builds. Put on one zero, their energies agreed within 0.13 meV per atom in nine of ten, but about one magnetic run in fifty ended in another state."}, "notes": ["A learned potential took the relaxation's first steps, and DFT finished it. No distortion of lower symmetry was looked for, except any that an order of spins or orbitals brings, so the crystal may be unstable against one.", "The hull is built from a list of measured and predicted phases of these elements, in the same method. Most of those were relaxed by a learned potential and then loosely by DFT, which in a few left the potential's cell as it was.", "In our tests the cohesive energies of 22 transition metals missed by 0.4 eV per atom on average, and a compound carries its elements' errors in proportion.", "The states at the Fermi level are averaged over about 0.1 eV.", "A label such as Ag1 counts that element's sites, in the structure's order.", "The formation energy is relative to bcc Ba, fcc Ag, hcp Zn and tetragonal In.", "Our list of phases has no other structure of this formula, so none was compared."], "structure": {"cell": {"a": 4.582, "b": 4.685, "c": 11.613}, "sites": [["Ba", "2a", 0, 0, 0], ["Ag", "2a", 0, 0, 0.3905], ["Ag", "2b", 0, 0.5, 0.2442], ["Zn", "2a", 0, 0, 0.6207], ["In", "2b", 0, 0.5, 0.748]], "relaxed_in": "r²SCAN", "before_relaxation": {"source": "a calculated one from the Alexandria database", "space_group": "Imm2", "cell": {"a": 4.604, "b": 4.618, "c": 12.075}, "sites": [["Ba", "2a", 0, 0, 0], ["Ag", "2a", 0, 0, 0.3916], ["Ag", "2b", 0, 0.5, 0.241], ["Zn", "2a", 0, 0, 0.615], ["In", "2b", 0, 0.5, 0.7492]]}}, "values": {"formation_energy_eV_per_atom": -0.278, "energy_above_hull_meV_per_atom": 54, "cohesive_energy_eV_per_atom": 2.61, "band_gap_eV": 0.0, "states_at_fermi_level_per_eV_per_atom": 0.46, "unenhanced_sommerfeld_coefficient_mJ_per_K2_per_mol_of_atoms": 1.08, "density_g_per_cm3": 7.1, "volume_Å3_per_atom": 24.93, "magnetic_order": "none", "dimensions_of_bonding": 3, "is_polar": true, "nearest_neighbours_Å": {"Ag–Zn": 2.67, "Zn–In": 2.77, "Ba–Ag": 3.51}, "neighbours": {"Ba": "8 Ag (4 at 3.51, 2 at 3.68 and 2 at 3.75 Å), 4 Zn at 3.56 Å and 4 In (2 at 3.68 and 2 at 3.75 Å)", "Ag1": "1 Zn at 2.67 Å, 2 In at 2.83 Å, 2 Ag at 2.89 Å and 4 Ba at 3.51 Å", "Ag2": "2 Zn at 2.70 Å, 2 Ag at 2.89 Å, 4 In at 3.28 Å and 4 Ba (2 at 3.68 and 2 at 3.75 Å) [distorted cuboctahedron]", "Zn": "3 Ag (1 at 2.67 and 2 at 2.70 Å), 2 In at 2.77 Å and 4 Ba at 3.56 Å", "In": "2 Zn at 2.77 Å, 6 Ag (2 at 2.83 and 4 at 3.28 Å) and 4 Ba (2 at 3.68 and 2 at 3.75 Å) [distorted cuboctahedron]"}, "lowest_mixture_of_other_formulas": [{"formula": "BaAg3Zn2", "space_group": "Cmcm", "share_of_atoms": 0.525, "formation_energy_eV_per_atom": -0.225, "structure_is_from": "OQMD"}, {"formula": "BaIn2", "space_group": "Imma", "share_of_atoms": 0.3, "formation_energy_eV_per_atom": -0.655, "structure_is_from": "the Materials Project"}, {"formula": "BaAg13", "space_group": "Fm-3c", "share_of_atoms": 0.136, "formation_energy_eV_per_atom": -0.075, "structure_is_by_analogy": true}, {"formula": "BaAg4Zn9", "space_group": "I4/mcm", "share_of_atoms": 0.039, "formation_energy_eV_per_atom": -0.174, "structure_is_from": "Alexandria"}], "energy_above_that_mixture_meV_per_atom": 54}, "notes_on_the_results": {"notes": ["No lower state came from starting with parallel spins."]}, "run_times": {"relaxation_and_ground_state": ["The learned potential PET-MAD, first guess at the structure, which DFT may not use (5 atoms): 13 s on 4 vCPUs (AMD EPYC).", "r²SCAN single point, 5 runs (5 atoms): from 8 s (243 k-points, light settings) to 19 s (864 k-points) on 4 vCPUs (AMD EPYC), summing to 65 s.", "r²SCAN relaxation (5 atoms, 288 k-points, 6 steps): 20 s on 4 vCPUs (AMD EPYC).", "r²SCAN single point with band energies (5 atoms, 432 k-points, bands at 258 k-points): 31 s on 4 vCPUs (AMD EPYC).", "Together these used 8.6 vCPU-minutes."]}}